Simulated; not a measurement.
{"formula": "C15H18ClNO2", "space_group": "P-1", "property": "band gap", "method": {"name": "HSE06, without phonons or spin–orbit coupling, but for the values that name the coupling", "program": "dft", "known_error": "In our tests on crystals of molecules or rare-gas atoms, HSE06's gap was 2 to 4.6 eV narrower than our G₀W₀'s and 3.8 narrower than one measured band gap, though 0.3 above one edge of absorption."}, "notes": ["Coordinates of k are in the reciprocal axes of the conventional cell."], "structure": {"cell": {"a": 5.296, "b": 8.656, "c": 14.479, "alpha": 80.94, "beta": 87.24, "gamma": 89.1}, "sites": [["C", "2i", 0.049, 0.4358, 0.1708], ["C", "2i", 0.0386, 0.0601, 0.6152], ["C", "2i", 0.0491, 0.0098, 0.7199], ["C", "2i", 0.074, 0.5592, 0.6676], ["C", "2i", 0.1188, 0.5176, 0.7619], ["C", "2i", 0.1362, 0.8801, 0.1381], ["C", "2i", 0.1366, 0.3519, 0.3612], ["C", "2i", 0.1828, 0.929, 0.2322], ["C", "2i", 0.2287, 0.8732, 0.3991], ["C", "2i", 0.2629, 0.3468, 0.1986], ["C", "2i", 0.293, 0.807, 0.3083], ["C", "2i", 0.3042, 0.3056, 0.2942], ["C", "2i", 0.3299, 0.7695, -0.0001], ["C", "2i", 0.3701, 0.8062, 0.0972], ["C", "2i", 0.4416, 0.3067, 0.0412], ["H", "2i", -0.0208, 0.7973, 0.1454], ["H", "2i", 0.0124, 0.4691, 0.0977], ["H", "2i", 0.0944, 0.9646, 0.5773], ["H", "2i", 0.077, 0.9833, 0.0898], ["H", "2i", 0.1795, 0.153, 0.5965], ["H", "2i", 0.1716, 0.3221, 0.435], ["H", "2i", 0.2417, 0.785, 0.4614], ["H", "2i", 0.1703, 0.6896, 0.002], ["H", "2i", 0.201, 0.694, 0.3106], ["H", "2i", 0.2834, 0.4482, 0.784], ["H", "2i", 0.3145, 0.0279, 0.2205], ["H", "2i", 0.2784, 0.875, 0.9522], ["H", "2i", 0.3593, 0.9677, 0.4049], ["H", "2i", 0.4189, 0.6979, 0.1428], ["H", "2i", 0.4114, 0.7675, 0.8328], ["H", "2i", 0.4711, 0.2374, 0.3155], ["H", "2i", 0.4954, 0.789, 0.2964], ["H", "2i", 0.5324, 0.884, 0.0954], ["O", "2i", 0.2214, 0.9354, 0.7588], ["O", "2i", 0.2754, 0.3733, 0.9935], ["N", "2i", 0.4413, 0.2936, 0.1366], ["Cl", "2i", 0.2783, 0.4938, 0.5837]], "relaxed_in": "r²SCAN+rVV10", "starting_structure": "a measured one from the Crystallography Open Database"}, "values": {"band_gap_eV": 4.44, "gap_type": "direct", "valence_top_at": "zone-boundary point k = (0.5, 0, 0.5)", "conduction_bottom_at": "zone-boundary point k = (0.5, 0, 0.5)", "least_direct_gap_eV": 4.44, "band_gap_with_spin_orbit_eV": 4.44}, "ground_state": {"method": "r²SCAN+rVV10", "program": "dft", "energy_above_hull_meV_per_atom": 168, "band_gap_eV": 3.53, "magnetic_order": "none"}, "notes_on_the_results": {"notes": ["The valence bands are as high at the zone-boundary point k = (0.5, 0.5, 0.5), to within 0.01 eV.", "The conduction bands are as low at the zone-boundary point k = (0.5, 0, 0), to within 0.01 eV.", "Spin–orbit coupling doesn't change the gap in r²SCAN on this structure, and so is taken not to change HSE06's.", "The remaining notes are on the crystal's structure and ground state.", "Its volume ends 8% smaller than in the measured structure from which it began. The calculation leaves out thermal and zero-point expansion."]}, "run_times": {"this_property": ["HSE06 single point with band energies (74 atoms, 8 k-points, bands at 4 k-points): 39 s on 32 vCPUs (AMD EPYC).", "r²SCAN single point, 2 runs (74 atoms): 6 s (20 k-points) and 14 s (64 k-points) on 16 vCPUs (AMD EPYC).", "r²SCAN single point with band energies, 2 runs (74 atoms, 20 k-points): 15 s (bands at 39 k-points) and 19 s (bands at 80 k-points) on 16 vCPUs (AMD EPYC).", "r²SCAN+SOC single point with band energies (74 atoms, 20 k-points, with a search for the band edges over many further k-points): 38 s on 16 vCPUs (Intel Xeon).", "Together these used 45 vCPU-minutes.", "Of these, the runs added for a study of the band edges with spin–orbit coupling (methods run: r²SCAN, r²SCAN+SOC) used 25 vCPU-minutes.", "A calculation may also rest on runs that weren't added for it."]}}